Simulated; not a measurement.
{"material": "amorphous Hf₀.₈Pr₀.₂O₁.₆₃N₀.₁₈ on AlGaAs₂", "family": "amorphous insulators on silicon, germanium and other cubic channels", "design": {"channel": "AlGaAs2", "host": "Hf", "guest": "Pr", "share": 0.2, "nitrogen": 0.1}, "what": "one periodic stack of amorphous Hf₀.₈Pr₀.₂O₁.₆₃N₀.₁₈ and AlGaAs₂(001), with two interfaces", "formula": "Al24Ga24Hf36Pr9As40N9O84", "method": "A stack is periodic, with two abrupt interfaces on AlGaAs₂(001), and has no native oxide, interlayer, hydrogen or fixed charge. Both of the channel's faces end in Al and Ga. The insulator has just enough extra anions to take the electrons of the faces' cut bonds. The channel is an unstrained, ordered cell of eight atoms, and not a random alloy. The insulator was melted and quenched between the faces by the learned potential PET-MAD, with every mass set to 25 u, under restraints that keep the channel whole, its back bonds free of anions, the anions apart and the film unpolarised. Then r²SCAN relaxed it for up to about eight steps at one k-point, with the channel's inner planes held, and lined up the two sides by the potentials at their atoms. The insulator's edges are medians over 6 cells of the glass alone, which PET-MAD quenched and r²SCAN relaxed. They are from PBE0 with 1/ε∞ of exact exchange, in one snapshot of PET-MAD's zero-point and 300 K vibrations. The channel's edges are HSE06's at r²SCAN's lattice, with the valence edge raised as spin–orbit coupling raises r²SCAN's. The code is our DFT code, but for the channel's lattice and spin–orbit shift and the glass's ε∞, which are VASP's.", "check_against_measurements": {"summary": "This method failed its check, against internal photoemission from one group on 12 channels and photoemission from seven groups on silicon. Between channels, a change in the insulator's conduction edge over the channel's valence edge was 0.68 eV off (root mean square), where 0.5 was allowed and predicting no change gives 0.70. A change of insulator was 0.69 eV off for electrons, against 0.64, and 0.87 for holes, against 0.92. Without silica, both were about twice as far off as predicting no change. Against internal photoemission, the conduction edges of insulators other than silica lay 0.5 eV too low on silicon, on average, and 0.5 eV too high on germanium. Barriers for holes were 0.7 eV too high on average, and Al₂O₃'s and HfO₂'s on silicon 0.9 to 2.3 eV too high. Nine of the alloy channels weren't compared, SiGe among them. The channel's gap, which the barrier for electrons subtracts, is unchecked, as are the density, the permittivity and the bonds.", "properties": {}}, "known_limit": "Where our DFT code holds a lanthanide's 4f shell in the core, it uses pslibrary's PAW files with an added f projector. That projector was set by agreement with VASP, so a repeat in VASP isn't wholly independent.", "caveats": ["The potential feels no long-range field, and it sets where the ions near the interface end up, and so the interface's dipole. Melting eight pairs again in r²SCAN moved their mean barriers by up to 0.7 eV, and the standard errors leave that out.", "A stack has a gap if r²SCAN gives it over 0.3 eV at its one k-point. The others are averaged in, and the mean is unsound if they are the majority.", "The learned potential treated Pr as La. DFT has Pr with its 4f shell in the core, so the edges leave out any 4f levels.", "By our own rule, a cell is partly crystallised if its cations' strongest Bragg peak is over half a perfect crystal's. Glassy ones have 0.15 to 0.4 of it, and some lie between.", "The hybrid's gaps of these glasses can miss those of real films by about 2 eV either way. Silica's is 9.9 eV against a measured 8.9 (Afanas'ev and Stesmans, 2000)."], "this_stack": {"electron_barrier_ev": 1.012, "hole_barrier_ev": 2.445, "r2scan_gap_at_one_k_point_ev": 2.081}, "mean_of_all_stacks": {"electron_barrier_ev": 1.237, "hole_barrier_ev": 2.22, "percent_with_a_gap": 100.0}, "partly_crystallised": false, "strongest_bragg_peak_of_the_cations": 0.16, "mean_atom_of_the_channel_faces": {"bonds_to_insulator_anions": 1.938, "bonds_to_insulator_cations": 0.25, "bonds_along_the_face": 0.0, "share_with_under_four_bonds": 0.062}, "largest_force_left_ev_angstrom": 0.881, "quench_ps": 13.8, "structure_from_learned_potential": {"lattice_angstrom": [[11.347, 0.0, 0.0], [0.0, 11.347, 0.0], [0.0, 0.0, 31.556]], "sites_fractional": [["Al", 0.025, 0.0254, 0.448], ["Ga", 0.2066, 0.2543, 0.4459], ["Al", 0.9854, 0.4951, 0.4444], ["Ga", 0.2731, 0.7641, 0.4489], ["Al", 0.4793, 0.9826, 0.4488], ["Ga", 0.7813, 0.2714, 0.452], ["Al", 0.5259, 0.4971, 0.4454], ["Ga", 0.716, 0.7275, 0.4577], ["As", 0.1166, 0.3871, 0.3965], ["As", 0.3725, 0.1375, 0.4089], ["As", 0.1276, 0.8729, 0.4062], ["As", 0.3809, 0.6191, 0.4054], ["As", 0.6394, 0.3664, 0.403], ["As", 0.8809, 0.1291, 0.4041], ["As", 0.6252, 0.8738, 0.4074], ["As", 0.8655, 0.6364, 0.4074], ["Al", 0.9981, 0.2504, 0.3569], ["Ga", 0.2525, 0.0042, 0.3614], ["Al", 0.9997, 0.7512, 0.3609], ["Ga", 0.2556, 0.505, 0.358], ["Al", 0.5007, 0.2481, 0.3604], ["Ga", 0.7517, 0.9997, 0.3614], ["Al", 0.5016, 0.7504, 0.3603], ["Ga", 0.754, 0.5035, 0.3595], ["As", 0.1246, 0.125, 0.3146], ["As", 0.3754, 0.375, 0.3146], ["As", 0.1246, 0.625, 0.3146], ["As", 0.3754, 0.875, 0.3146], ["As", 0.6246, 0.125, 0.3146], ["As", 0.8754, 0.375, 0.3146], ["As", 0.6246, 0.625, 0.3146], ["As", 0.8754, 0.875, 0.3146], ["Al", 0.0, 0.0, 0.2697], ["Ga", 0.25, 0.25, 0.2697], ["Al", 0.0, 0.5, 0.2697], ["Ga", 0.25, 0.75, 0.2697], ["Al", 0.5, 0.0, 0.2697], ["Ga", 0.75, 0.25, 0.2697], ["Al", 0.5, 0.5, 0.2697], ["Ga", 0.75, 0.75, 0.2697], ["As", 0.1246, 0.375, 0.2247], ["As", 0.3754, 0.125, 0.2247], ["As", 0.1246, 0.875, 0.2247], ["As", 0.3754, 0.625, 0.2247], ["As", 0.6246, 0.375, 0.2247], ["As", 0.8754, 0.125, 0.2247], ["As", 0.6246, 0.875, 0.2247], ["As", 0.8754, 0.625, 0.2247], ["Al", 0.0, 0.25, 0.1798], ["Ga", 0.25, 0.0, 0.1798], ["Al", 0.0, 0.75, 0.1798], ["Ga", 0.25, 0.5, 0.1798], ["Al", 0.5, 0.25, 0.1798], ["Ga", 0.75, 0.0, 0.1798], ["Al", 0.5, 0.75, 0.1798], ["Ga", 0.75, 0.5, 0.1798], ["As", 0.1246, 0.125, 0.1348], ["As", 0.3754, 0.375, 0.1348], ["As", 0.1246, 0.625, 0.1348], ["As", 0.3754, 0.875, 0.1348], ["As", 0.6246, 0.125, 0.1348], ["As", 0.8754, 0.375, 0.1348], ["As", 0.6246, 0.625, 0.1348], ["As", 0.8754, 0.875, 0.1348], ["Al", 0.996, 0.0061, 0.0897], ["Ga", 0.2561, 0.2449, 0.0908], ["Al", 0.0012, 0.5, 0.0904], ["Ga", 0.2481, 0.753, 0.0862], ["Al", 0.4985, 0.9993, 0.0895], ["Ga", 0.7491, 0.2526, 0.087], ["Al", 0.4945, 0.5047, 0.087], ["Ga", 0.7508, 0.7488, 0.0922], ["As", 0.129, 0.3706, 0.0498], ["As", 0.3803, 0.1255, 0.0414], ["As", 0.1162, 0.8866, 0.0433], ["As", 0.3808, 0.6348, 0.0355], ["As", 0.6151, 0.3752, 0.0389], ["As", 0.8832, 0.1372, 0.0412], ["As", 0.6207, 0.8653, 0.0483], ["As", 0.8781, 0.6306, 0.0457], ["Al", 0.0192, 0.2669, 0.9938], ["Ga", 0.2079, 0.054, 0.0002], ["Al", 0.9734, 0.7775, 0.9976], ["Ga", 0.275, 0.4639, 0.0042], ["Al", 0.4803, 0.2594, 0.9893], ["Ga", 0.768, 0.9763, 0.0114], ["Al", 0.5341, 0.7546, 0.9867], ["Ga", 0.7101, 0.5489, 0.0095], ["N", 0.6495, 0.6521, 0.9697], ["O", 0.0747, 0.9237, 0.5666], ["Hf", 0.0161, 0.3617, 0.5211], ["Hf", 0.0212, 0.5182, 0.9356], ["O", 0.8723, 0.8813, 0.9771], ["Hf", 0.5143, 0.1274, 0.7589], ["Hf", 0.4735, 0.8501, 0.6323], ["O", 0.6288, 0.7559, 0.6258], ["O", 0.3377, 0.2583, 0.7509], ["Pr", 0.467, 0.2273, 0.5259], ["Hf", 0.4326, 0.9064, 0.5338], ["Hf", 0.3013, 0.4246, 0.7151], ["O", 0.8183, 0.1856, 0.5928], ["Hf", 0.1802, 0.1549, 0.533], ["N", 0.1854, 0.3212, 0.4995], ["Pr", 0.697, 0.3695, 0.6921], ["Hf", 0.5727, 0.7285, 0.7059], ["O", 0.4182, 0.7341, 0.675], ["O", 0.8716, 0.5708, 0.9044], ["O", 0.1782, 0.9087, 0.8727], ["O", 0.1449, 0.0939, 0.7134], ["O", 0.6245, 0.464, 0.5663], ["O", 0.9522, 0.3847, 0.9676], ["O", 0.9032, 0.8087, 0.797], ["O", 0.1698, 0.1719, 0.8775], ["O", 0.6077, 0.6068, 0.4723], ["Hf", 0.2335, 0.3085, 0.9225], ["O", 0.1432, 0.106, 0.468], ["O", 0.3148, 0.3747, 0.6572], ["O", 0.7811, 0.9646, 0.5679], ["Hf", 0.1507, 0.5172, 0.8341], ["Hf", 0.3898, 0.3564, 0.8083], ["O", 0.0476, 0.6865, 0.9613], ["O", 0.0495, 0.537, 0.493], ["O", 0.7812, 0.7679, 0.5087], ["O", 0.855, 0.472, 0.649], ["O", 0.565, 0.6642, 0.866], ["Hf", 0.5316, 0.0164, 0.9263], ["Hf", 0.9896, 0.4359, 0.6898], ["O", 0.0659, 0.5808, 0.6582], ["O", 0.0884, 0.6552, 0.5716], ["O", 0.9897, 0.4568, 0.8189], ["O", 0.911, 0.5231, 0.7415], ["O", 0.2098, 0.3502, 0.8098], ["O", 0.3759, 0.6209, 0.9248], ["O", 0.6089, 0.4612, 0.9064], ["Hf", 0.8013, 0.9435, 0.9148], ["O", 0.5742, 0.911, 0.6858], ["O", 0.6586, 0.0185, 0.881], ["O", 0.1685, 0.8679, 0.6588], ["N", 0.131, 0.1773, 0.9646], ["O", 0.3603, 0.561, 0.5523], ["Hf", 0.9911, 0.2639, 0.8576], ["O", 0.1479, 0.6672, 0.8024], ["O", 0.8562, 0.6965, 0.5856], ["O", 0.7647, 0.0508, 0.6569], ["O", 0.1108, 0.4322, 0.5749], ["Hf", 0.4553, 0.5304, 0.8821], ["Pr", 0.6183, 0.8247, 0.8249], ["O", 0.2315, 0.829, 0.7385], ["N", 0.159, 0.13, 0.6105], ["O", 0.7357, 0.6363, 0.7969], ["O", 0.5285, 0.1881, 0.9432], ["O", 0.4125, 0.0341, 0.8799], ["O", 0.5568, 0.9533, 0.5834], ["O", 0.473, 0.8602, 0.9521], ["Hf", 0.1627, 0.2172, 0.7645], ["O", 0.3684, 0.8353, 0.8194], ["N", 0.0044, 0.1927, 0.5404], ["O", 0.9343, 0.9793, 0.4897], ["O", 0.4805, 0.425, 0.4917], ["O", 0.6216, 0.1711, 0.7124], ["Hf", 0.2021, 0.3068, 0.6141], ["Hf", 0.5233, 0.5656, 0.5327], ["Pr", 0.245, 0.7611, 0.9319], ["O", 0.8811, 0.4384, 0.5605], ["O", 0.9085, 0.3734, 0.466], ["Hf", 0.3197, 0.704, 0.7799], ["O", 0.971, 0.9167, 0.9], ["Pr", 0.9971, 0.791, 0.5236], ["O", 0.7045, 0.3898, 0.7648], ["O", 0.364, 0.9923, 0.6483], ["O", 0.088, 0.3851, 0.8905], ["N", 0.3109, 0.0303, 0.5437], ["Hf", 0.2199, 0.9601, 0.598], ["O", 0.3906, 0.866, 0.4704], ["O", 0.2094, 0.9579, 0.9522], ["O", 0.1345, 0.3691, 0.7264], ["O", 0.6333, 0.004, 0.7734], ["O", 0.6425, 0.5632, 0.7115], ["O", 0.2049, 0.7159, 0.4988], ["O", 0.39, 0.0168, 0.7462], ["Hf", 0.876, 0.3714, 0.7795], ["O", 0.5547, 0.7434, 0.541], ["O", 0.8929, 0.0142, 0.7241], ["Hf", 0.7023, 0.6274, 0.9089], ["Pr", 0.6342, 0.2807, 0.871], ["O", 0.2564, 0.5965, 0.7238], ["Hf", 0.1489, 0.7163, 0.6909], ["O", 0.8838, 0.3051, 0.7167], ["Hf", 0.7174, 0.9886, 0.7148], ["O", 0.4461, 0.4457, 0.753], ["O", 0.9986, 0.227, 0.7931], ["Hf", 0.7387, 0.3288, 0.5631], ["N", 0.5036, 0.6989, 0.7649], ["Hf", 0.677, 0.0739, 0.605], ["Hf", 0.2762, 0.9761, 0.7016], ["O", 0.8215, 0.3054, 0.8405], ["Hf", 0.2965, 0.9837, 0.8383], ["O", 0.1884, 0.0648, 0.7966], ["Hf", 0.8642, 0.0956, 0.531], ["O", 0.1201, 0.6134, 0.8867], ["O", 0.3084, 0.2682, 0.5658], ["O", 0.3589, 0.3425, 0.9729], ["O", 0.0036, 0.7554, 0.7208], ["O", 0.9371, 0.1402, 0.8966], ["Hf", 0.0942, 0.0455, 0.9128], ["O", 0.5272, 0.0341, 0.4984], ["O", 0.5949, 0.2239, 0.5874], ["Pr", 0.9611, 0.7401, 0.8634], ["N", 0.7616, 0.7921, 0.8867], ["O", 0.3386, 0.5509, 0.825], ["O", 0.5442, 0.4379, 0.8284], ["Pr", 0.0321, 0.9356, 0.7635], ["Hf", 0.7088, 0.7927, 0.5701], ["Hf", 0.9552, 0.5591, 0.6012], ["O", 0.7388, 0.8019, 0.7255], ["O", 0.3511, 0.8274, 0.5859], ["O", 0.3627, 0.3628, 0.8793], ["Hf", 0.5963, 0.5388, 0.7767], ["N", 0.7467, 0.2285, 0.5094], ["O", 0.4959, 0.2126, 0.8147], ["O", 0.1887, 0.4641, 0.9535], ["Pr", 0.978, 0.1244, 0.6541], ["Hf", 0.1958, 0.567, 0.5338], ["O", 0.6886, 0.0054, 0.9609], ["O", 0.0448, 0.3132, 0.6483], ["Hf", 0.8545, 0.6928, 0.7529]]}, "structure_after_r2scan": {"lattice_angstrom": [[11.347, 0.0, 0.0], [0.0, 11.347, 0.0], [0.0, 0.0, 31.556]], "sites_fractional": [["Al", 0.0313, 0.0218, 0.446], ["Ga", 0.2167, 0.2683, 0.4423], ["Al", 0.9888, 0.495, 0.4462], ["Ga", 0.2766, 0.7642, 0.4504], ["Al", 0.4708, 0.9957, 0.452], ["Ga", 0.802, 0.2554, 0.457], ["Al", 0.5281, 0.4972, 0.4414], ["Ga", 0.7184, 0.727, 0.4561], ["As", 0.1158, 0.3939, 0.3953], ["As", 0.3713, 0.1397, 0.406], ["As", 0.133, 0.8693, 0.4055], ["As", 0.3817, 0.6213, 0.4048], ["As", 0.6495, 0.3584, 0.4056], ["As", 0.8839, 0.1225, 0.4038], ["As", 0.6217, 0.8813, 0.4105], ["As", 0.8675, 0.6342, 0.4074], ["Al", 0.9984, 0.2505, 0.3575], ["Ga", 0.2531, 0.0041, 0.3603], ["Al", 0.0003, 0.7501, 0.3607], ["Ga", 0.2571, 0.5078, 0.3569], ["Al", 0.506, 0.251, 0.3606], ["Ga", 0.7491, 0.9982, 0.3615], ["Al", 0.5036, 0.7546, 0.3611], ["Ga", 0.7541, 0.5001, 0.36], ["As", 0.1246, 0.125, 0.3146], ["As", 0.3754, 0.375, 0.3146], ["As", 0.1246, 0.625, 0.3146], ["As", 0.3754, 0.875, 0.3146], ["As", 0.6246, 0.125, 0.3146], ["As", 0.8754, 0.375, 0.3146], ["As", 0.6246, 0.625, 0.3146], ["As", 0.8754, 0.875, 0.3146], ["Al", 0.0, 0.0, 0.2697], ["Ga", 0.25, 0.25, 0.2697], ["Al", 0.0, 0.5, 0.2697], ["Ga", 0.25, 0.75, 0.2697], ["Al", 0.5, 0.0, 0.2697], ["Ga", 0.75, 0.25, 0.2697], ["Al", 0.5, 0.5, 0.2697], ["Ga", 0.75, 0.75, 0.2697], ["As", 0.1246, 0.375, 0.2247], ["As", 0.3754, 0.125, 0.2247], ["As", 0.1246, 0.875, 0.2247], ["As", 0.3754, 0.625, 0.2247], ["As", 0.6246, 0.375, 0.2247], ["As", 0.8754, 0.125, 0.2247], ["As", 0.6246, 0.875, 0.2247], ["As", 0.8754, 0.625, 0.2247], ["Al", 0.0, 0.25, 0.1798], ["Ga", 0.25, 0.0, 0.1798], ["Al", 0.0, 0.75, 0.1798], ["Ga", 0.25, 0.5, 0.1798], ["Al", 0.5, 0.25, 0.1798], ["Ga", 0.75, 0.0, 0.1798], ["Al", 0.5, 0.75, 0.1798], ["Ga", 0.75, 0.5, 0.1798], ["As", 0.1246, 0.125, 0.1348], ["As", 0.3754, 0.375, 0.1348], ["As", 0.1246, 0.625, 0.1348], ["As", 0.3754, 0.875, 0.1348], ["As", 0.6246, 0.125, 0.1348], ["As", 0.8754, 0.375, 0.1348], ["As", 0.6246, 0.625, 0.1348], ["As", 0.8754, 0.875, 0.1348], ["Al", 0.995, 0.0049, 0.0906], ["Ga", 0.2547, 0.2456, 0.0906], ["Al", 0.0004, 0.5001, 0.0905], ["Ga", 0.2475, 0.7521, 0.087], ["Al", 0.4972, 0.0012, 0.0895], ["Ga", 0.7466, 0.2532, 0.0879], ["Al", 0.4933, 0.5044, 0.0868], ["Ga", 0.7482, 0.7501, 0.0926], ["As", 0.1252, 0.369, 0.0496], ["As", 0.3757, 0.1232, 0.0409], ["As", 0.1114, 0.8797, 0.0451], ["As", 0.376, 0.6335, 0.036], ["As", 0.6104, 0.3711, 0.039], ["As", 0.879, 0.134, 0.0432], ["As", 0.6185, 0.8665, 0.0489], ["As", 0.8726, 0.628, 0.0468], ["Al", 0.0127, 0.2569, 0.9961], ["Ga", 0.2022, 0.0448, 0.0021], ["Al", 0.9669, 0.7721, 0.9988], ["Ga", 0.2669, 0.4644, 0.0029], ["Al", 0.4714, 0.2594, 0.9889], ["Ga", 0.7666, 0.9744, 0.0115], ["Al", 0.5275, 0.7554, 0.9891], ["Ga", 0.7056, 0.5449, 0.0103], ["N", 0.641, 0.6512, 0.9725], ["O", 0.0269, 0.9344, 0.5743], ["Hf", 0.028, 0.3545, 0.5226], ["Hf", 0.0023, 0.5069, 0.937], ["O", 0.8721, 0.8807, 0.9778], ["Hf", 0.4934, 0.1186, 0.7596], ["Hf", 0.4698, 0.8347, 0.6317], ["O", 0.6414, 0.7637, 0.6256], ["O", 0.3192, 0.2515, 0.7538], ["Pr", 0.4799, 0.2598, 0.5331], ["Hf", 0.4159, 0.9091, 0.5371], ["Hf", 0.2873, 0.4109, 0.7161], ["O", 0.837, 0.1629, 0.5977], ["Hf", 0.202, 0.1517, 0.5222], ["N", 0.2007, 0.328, 0.4981], ["Pr", 0.6919, 0.356, 0.6964], ["Hf", 0.5635, 0.7141, 0.7076], ["O", 0.4267, 0.7007, 0.6695], ["O", 0.8501, 0.5636, 0.9082], ["O", 0.1842, 0.9033, 0.8754], ["O", 0.1106, 0.0839, 0.7221], ["O", 0.6252, 0.4276, 0.555], ["O", 0.9398, 0.3709, 0.9692], ["O", 0.8887, 0.7985, 0.7981], ["O", 0.1499, 0.1642, 0.8808], ["O", 0.6091, 0.6059, 0.4697], ["Hf", 0.2176, 0.3026, 0.9234], ["O", 0.145, 0.1171, 0.4607], ["O", 0.2927, 0.3505, 0.659], ["O", 0.7797, 0.9491, 0.5674], ["Hf", 0.1362, 0.52, 0.8333], ["Hf", 0.374, 0.3515, 0.8099], ["O", 0.0374, 0.6731, 0.9643], ["O", 0.0523, 0.5362, 0.4953], ["O", 0.793, 0.7576, 0.5064], ["O", 0.8475, 0.4516, 0.6467], ["O", 0.5463, 0.6602, 0.8679], ["Hf", 0.5351, 0.0163, 0.9269], ["Hf", 0.9781, 0.4202, 0.6896], ["O", 0.0578, 0.5663, 0.6604], ["O", 0.0971, 0.6558, 0.5744], ["O", 0.9697, 0.4872, 0.8171], ["O", 0.8917, 0.5099, 0.7388], ["O", 0.1935, 0.3534, 0.8108], ["O", 0.3593, 0.6157, 0.9268], ["O", 0.5913, 0.4585, 0.9092], ["Hf", 0.8025, 0.9457, 0.914], ["O", 0.5594, 0.893, 0.6891], ["O", 0.6607, 0.0297, 0.8815], ["O", 0.1556, 0.8447, 0.6585], ["N", 0.1232, 0.1665, 0.9663], ["O", 0.3704, 0.55, 0.5505], ["Hf", 0.9727, 0.2428, 0.8644], ["O", 0.1409, 0.6762, 0.8046], ["O", 0.8638, 0.6785, 0.5824], ["O", 0.7453, 0.0425, 0.6605], ["O", 0.1143, 0.4329, 0.5751], ["Hf", 0.4394, 0.5257, 0.8841], ["Pr", 0.607, 0.8137, 0.8235], ["O", 0.2203, 0.8252, 0.7374], ["N", 0.1605, 0.0944, 0.6341], ["O", 0.7249, 0.6263, 0.8004], ["O", 0.5235, 0.189, 0.9429], ["O", 0.4133, 0.0307, 0.8809], ["O", 0.5411, 0.9558, 0.5842], ["O", 0.4792, 0.8652, 0.9543], ["Hf", 0.1467, 0.208, 0.7687], ["O", 0.3693, 0.8354, 0.8178], ["N", 0.0503, 0.1889, 0.55], ["O", 0.9609, 0.9755, 0.4924], ["O", 0.476, 0.4272, 0.4869], ["O", 0.6063, 0.166, 0.7163], ["Hf", 0.1885, 0.2647, 0.6167], ["Hf", 0.532, 0.5578, 0.5293], ["Pr", 0.2148, 0.747, 0.9297], ["O", 0.8908, 0.4268, 0.5605], ["O", 0.9235, 0.3666, 0.467], ["Hf", 0.3115, 0.7015, 0.7802], ["O", 0.9729, 0.8891, 0.9013], ["Pr", 0.9981, 0.7776, 0.5244], ["O", 0.6982, 0.3791, 0.7698], ["O", 0.357, 0.9665, 0.6484], ["O", 0.0647, 0.3754, 0.8917], ["N", 0.2706, 0.9997, 0.5454], ["Hf", 0.1942, 0.9415, 0.6005], ["O", 0.3918, 0.8698, 0.4721], ["O", 0.1989, 0.9426, 0.9555], ["O", 0.1199, 0.3594, 0.7281], ["O", 0.6072, 0.9905, 0.775], ["O", 0.6395, 0.5513, 0.7151], ["O", 0.206, 0.7141, 0.4999], ["O", 0.3644, 0.0193, 0.7411], ["Hf", 0.8692, 0.3707, 0.7839], ["O", 0.5646, 0.7299, 0.5428], ["O", 0.8755, 0.9971, 0.7289], ["Hf", 0.6829, 0.6271, 0.9111], ["Pr", 0.6183, 0.2745, 0.8724], ["O", 0.2479, 0.5864, 0.7263], ["Hf", 0.1373, 0.7022, 0.694], ["O", 0.8781, 0.2882, 0.7193], ["Hf", 0.6995, 0.9751, 0.7179], ["O", 0.4356, 0.4344, 0.7538], ["O", 0.987, 0.23, 0.8], ["Hf", 0.7606, 0.3084, 0.5666], ["N", 0.4945, 0.6873, 0.7664], ["Hf", 0.6789, 0.057, 0.6043], ["Hf", 0.2494, 0.9794, 0.6958], ["O", 0.8135, 0.3065, 0.847], ["Hf", 0.2971, 0.9799, 0.8397], ["O", 0.1764, 0.0588, 0.8019], ["Hf", 0.9139, 0.0693, 0.5445], ["O", 0.0994, 0.6058, 0.8876], ["O", 0.3082, 0.2369, 0.5691], ["O", 0.348, 0.3397, 0.9726], ["O", 0.992, 0.7416, 0.7235], ["O", 0.919, 0.1067, 0.8988], ["Hf", 0.0891, 0.0253, 0.9147], ["O", 0.4909, 0.0625, 0.502], ["O", 0.6117, 0.2147, 0.5905], ["Pr", 0.932, 0.7184, 0.8629], ["N", 0.7446, 0.7919, 0.888], ["O", 0.3258, 0.5491, 0.8257], ["O", 0.5289, 0.4304, 0.8306], ["Pr", 0.0284, 0.9161, 0.7664], ["Hf", 0.7188, 0.7778, 0.5697], ["Hf", 0.9664, 0.5449, 0.6014], ["O", 0.7271, 0.7907, 0.7285], ["O", 0.3445, 0.8137, 0.5858], ["O", 0.3437, 0.3584, 0.8803], ["Hf", 0.5853, 0.5269, 0.779], ["N", 0.7941, 0.2093, 0.5151], ["O", 0.4771, 0.2045, 0.8161], ["O", 0.1724, 0.4569, 0.9538], ["Pr", 0.9571, 0.1144, 0.6678], ["Hf", 0.2022, 0.5629, 0.5359], ["O", 0.6935, 0.0109, 0.9608], ["O", 0.0337, 0.3001, 0.6473], ["Hf", 0.8413, 0.6802, 0.7543]]}, "definitions": "The barrier for holes is the channel's valence edge less the insulator's, and that for electrons is the insulator's conduction edge less the channel's. By our own rule, the glass's valence edge passes over one filled level for every 20 anions, which in oxides usually puts it 0.2 to 0.7 eV under the highest, and with nitrogen can put it further. Its conduction edge passes over up to as many empty levels that are spread over fewer than ten atoms.", "run_times": ["r²SCAN and HSE06 on the channel's crystal in our DFT code (8 atoms): 41 s on 16 vCPUs (AMD EPYC).", "melt, quench and vibrations of the glass with PET-MAD, 6 runs (98 atoms): 1,016 to 1,277 s each on 4 vCPUs (Intel Xeon).", "r²SCAN relaxation of the glass in our DFT code, 6 runs (98 atoms): 283 to 910 s each on 16 vCPUs (AMD EPYC, Intel Xeon).", "levels of the glass in our DFT code, once with HSE06 and twice with dielectric-dependent PBE0, 6 runs (98 atoms): 601 to 1,090 s each on 16 vCPUs (Intel Xeon).", "melt and quench of the insulator on the channel with PET-MAD, 10 runs (226 atoms): 621 to 1,468 s each on 16 vCPUs (AMD EPYC, Intel Xeon).", "r²SCAN relaxation of the stack in our DFT code, 10 runs (226 atoms): 269 to 1,190 s each on 16 vCPUs (AMD EPYC, Intel Xeon)."]}